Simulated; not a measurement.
{"formula": "Fe3S4", "space_group": "P-1", "property": "Bader charges", "method": {"name": "r²SCAN, with Bader's analysis of the density", "program": "our DFT code", "known_error": "In our tests on over 100 crystals, our DFT code's and VASP's mean charges of an element differed by 0.01 e in the median, and by about 0.3 e at most, in perchlorates, where our DFT code's match a calculation with all the electrons."}, "notes": ["Sites are numbered by element in the order of the structure's list, and are given only where an element's atoms differ by 0.05 e or more.", "A Bader charge is not an oxidation state: in a salt it's usually smaller, and in an alloy it also counts how the atoms share the space.", "Our own script averages the atoms' charges, and gives any maximum of the density on a bond between two like atoms of a non-metal or metalloid to those atoms.", "Electrons between the atoms, as in an electride, count as an atom's unless the density has a maximum there.", "The remaining notes are on the crystal's structure and ground state.", "Without a U, r²SCAN can turn an insulating sulfide or selenide with moments into a metal, as r²SCAN did GaV₄S₈ in our tests, though most such metals had no gap in HSE06 either.", "r²SCAN can give a metal moments that are too large, or that the real one lacks, and can choose the wrong order."], "caution": "The crystal's structure or ground state is in some doubt; see the notes after the results.", "structure": {"cell": {"a": 6.275, "b": 6.287, "c": 6.451, "alpha": 94.99, "beta": 90.99, "gamma": 93.75}, "sites": [["Fe", "2i", 0.0453, 0.2178, 0.4005], ["Fe", "2i", 0.1102, 0.4441, 0.8154], ["Fe", "2i", 0.2858, 0.5945, 0.4474], ["S", "2i", 0.1189, 0.855, 0.2847], ["S", "2i", 0.2197, 0.3808, 0.1337], ["S", "2i", 0.2691, 0.7679, 0.7763], ["S", "2i", 0.3565, 0.2796, 0.6122]], "relaxed_in": "r²SCAN", "starting_structure": "a calculated one from the Open Quantum Materials Database"}, "values": {"mean_charges_e": {"Fe": 0.99, "S": -0.74}, "charges_of_unlike_sites_e": {"S1": -0.77, "S2": -0.75, "S3": -0.66, "S4": -0.77}, "mean_basin_volumes_Å3": {"Fe": 10.0, "S": 24.1}}, "ground_state": {"method": "r²SCAN", "program": "our DFT code", "energy_above_hull_meV_per_atom": 126, "magnetic_order": "ferrimagnetic"}, "notes_on_the_results": {"notes": ["The remaining notes are on the crystal's structure and ground state.", "The crystal's relaxation began in space group R-3 with 14 atoms in the primitive cell, and didn't keep that symmetry.", "Another structure of this formula, one from the Materials Project in space group Fd-3m, lies 114 meV per atom below the crystal."]}, "run_times": {"this_property": ["Our DFT code, r²SCAN single point with Bader charges (14 atoms, 360 k-points, spin-polarised): 93 s on 16 vCPUs (AMD EPYC)."]}}